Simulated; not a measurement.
{"formula": "C5H4O2N4", "space_group": "P-1", "property": "spin–orbit splittings at the band edges", "method": {"name": "r²SCAN with spin–orbit coupling", "program": "dft", "known_error": "In our tests on 11 semiconductors with no atom heavier than tellurium, r²SCAN's split-off energies were typically 5% under the measured ones (in Carrier and Wei, arXiv:cond-mat/0403409), while its gaps are usually too narrow, and its spin splittings have had only one test against measurement (Sakano et al., arXiv:1205.3005)."}, "notes": ["The bands, and so the gap, were made self-consistent with spin–orbit coupling, with no atom moved.", "The crystal has an inversion, which with time reversal keeps every level twofold, so no band's spins are split.", "Coordinates of k are in the reciprocal axes of the conventional cell.", "The remaining notes are on the crystal's structure and ground state.", "In a crystal of molecules, the gap in r²SCAN+rVV10 was typically 35 to 45% narrower than by G₀W₀ in our tests."], "caution": "The crystal's structure or ground state is in some doubt; see the notes after the results.", "structure": {"cell": {"a": 6.669, "b": 6.678, "c": 7.33, "alpha": 98.42, "beta": 111.73, "gamma": 108.68}, "sites": [["C", "2i", 0.0543, 0.2546, 0.0174], ["C", "2i", 0.0664, 0.2453, 0.8349], ["C", "2i", 0.1531, 0.302, 0.3734], ["C", "2i", 0.251, 0.7614, 0.8685], ["C", "2i", 0.2926, 0.7972, 0.2278], ["H", "2i", 0.1311, 0.7447, 0.5607], ["H", "2i", 0.2149, 0.2645, 0.8026], ["H", "2i", 0.3841, 0.3262, 0.2476], ["H", "2i", 0.4736, 0.8159, 0.2991], ["O", "2i", 0.2948, 0.345, 0.5523], ["O", "2i", 0.4474, 0.772, 0.9038], ["N", "2i", 0.0829, 0.7372, 0.6799], ["N", "2i", 0.1517, 0.7857, 0.3151], ["N", "2i", 0.1736, 0.7724, 0.0213], ["N", "2i", 0.2118, 0.2901, 0.2149]], "relaxed_in": "r²SCAN+rVV10", "starting_structure": "a measured one from the Crystallography Open Database"}, "values": {"r²SCAN_gap_without_the_coupling_eV": 3.34, "r²SCAN_gap_with_the_coupling_eV": 3.34, "valence_top_at": "zone-boundary point k = (0, 0.5, −0.5)", "conduction_bottom_at": "near k = (0.17, 0.54, −0.42)", "valence_spin_splitting_meV": 0, "valence_spin_splitting_coefficient_α_eV_Å": 0, "conduction_spin_splitting_meV": 0, "conduction_spin_splitting_coefficient_α_eV_Å": 0}, "ground_state": {"method": "r²SCAN+rVV10", "program": "dft", "energy_above_hull_meV_per_atom": 135, "magnetic_order": "none"}, "notes_on_the_results": {"notes": ["Without the coupling, neither edge is a threefold level that lies clear of the other bands, so no split-off energy is given.", "The remaining notes are on the crystal's structure and ground state.", "Learned potentials relaxed some other structures of this formula and put them higher, and DFT didn't calculate them, so one may still be lower."]}, "run_times": {"this_property": ["r²SCAN single point, 2 runs (30 atoms): 7 s (48 k-points) and 7 s (150 k-points) on 16 vCPUs.", "r²SCAN single point with band energies, 2 runs (30 atoms, 48 k-points): 9 s (bands at 114 k-points) and 11 s (bands at 23 k-points) on 16 vCPUs (Intel Xeon).", "r²SCAN+SOC single point with band energies (30 atoms, 48 k-points, with a search for the band edges over many further k-points): 27 s on 16 vCPUs (Intel Xeon).", "Together these used 16 vCPU-minutes."]}}